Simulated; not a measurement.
{"formula": "Mg6MnVO8", "space_group": "P4/mmm", "property": "lattice thermal conductivity", "of": {"temperature_K": 300}, "method": {"name": "the phonons' Boltzmann equation with three-phonon, four-phonon and isotope scattering but none by spins, and wave-like tunnelling between branches, on forces from r²SCAN+U", "program": "The DFT code, phono3py 4.13 and FourPhonon 1.3, with our own scripts for the force constants", "known_error": "In our test of r²SCAN near 300 K on 44 crystals that are bonded in three dimensions, it lay typically 13% above single crystals' measured values and 50% above polycrystals', and one in ten was off by a factor of 2. None of those was a metal or a magnet, or held hydrogen."}, "notes": ["The conductivity is a mean over directions, for the perfect lattice as it is at 0 K, whether or not that survives to this temperature.", "The force constants were fitted to the forces in 34 randomly displaced supercells, with Born charges found by perturbation theory with PBEsol+U, on the crystal as relaxed in that, with a U of 3.9 eV on Mn and 2.4 eV on V.", "The strongest bonds set the cubic forces' share, which says little of a loosely held atom.", "The carriers' medians are weighted by the heat that each mode carries, and that of the free path needn't be the product of the other two. These medians follow whichever modes still carry the heat, so more scattering can raise them.", "Branches are counted from the lowest at each wavevector.", "The phonons' mesh has 405 wavevectors, and a listed mode's share of the heat is that of all its equivalent wavevectors together. The modes nearest Γ also stand for the longer waves that the mesh misses, so their shares, and those of the lowest frequencies, depend on the mesh.", "Tunnelling between branches is in the conductivity, and is left out of the shares of the heat and of the medians.", "This cell is nearly made up of copies of a smaller one, whose branches it folds together, so tunnelling's share isn't settled. In our test, on structures that a learned potential relaxed and with its forces, practically pure MgO, Si and AlN in cells of 16 to 64 atoms got 11 to 25% less conductivity than in their own cells, and up to 22% of it counted as tunnelling, against under 1%.", "The crystal is taken as perfectly ordered, and any mixing of its elements on one kind of site, as in a solid solution, would usually lower the conductivity, and greatly if their masses differ widely.", "An element's sites are numbered in the order in which the structure lists them.", "The heat capacity and the diffusivity too are the vibrations' alone.", "Wavevectors q are in the reciprocal axes of the conventional cell.", "The remaining notes are on the crystal's structure and ground state.", "In our tests on oxides, the gap in r²SCAN with a U missed measured ones by 0.5 eV on average, and was about as often too wide as too narrow.", "r²SCAN+U can choose the wrong magnetic order, or give one to a crystal that really has none."], "caution": "The crystal's structure or ground state is in some doubt; see the notes after the results.", "structure": {"cell": {"a": 4.258, "c": 8.52}, "sites": [["Mg", "1a", 0, 0, 0], ["Mg", "1c", 0.5, 0.5, 0], ["Mg", "4i", 0, 0.5, 0.2468], ["Mn", "1b", 0, 0, 0.5], ["V", "1d", 0.5, 0.5, 0.5], ["O", "2e", 0, 0.5, 0.5], ["O", "2f", 0, 0.5, 0], ["O", "2g", 0, 0, 0.242], ["O", "2h", 0.5, 0.5, 0.2456]], "relaxed_in": "r²SCAN+U (U = 1.7 eV on Mn and 1 eV on V)", "starting_structure": "a calculated one from the Materials Project"}, "values": {"conductivity_W_per_m_K": 27, "conductivity_by_axis_W_per_m_K": {"a": 28, "b": 28, "c": 24}, "isotopically_pure_conductivity_W_per_m_K": 28, "conductivity_in_100_nm_grains_W_per_m_K": 13, "conductivity_by_axis_within_one_100_nm_grain_W_per_m_K": {"a": 14, "b": 14, "c": 8.8}, "frequency_below_which_heat_is_carried_in_100_nm_grains_cm-1": {"50%": 174, "90%": 360}, "percent_of_heat_by_the_lowest_three_branches_in_100_nm_grains": 45, "lattice_thermal_diffusivity_mm2_per_s": 8.1, "isochoric_heat_capacity_MJ_per_m3_K": 3.28, "heat_carriers": {"median_free_path_nm": 130, "median_speed_km_per_s": 5.3, "median_lifetime_ps": 24, "percent_of_heat_capacity_that_carries_half_the_heat": 0.4}, "frequency_below_which_heat_is_carried_cm-1": {"50%": 97, "90%": 296}, "percent_of_heat_by_frequency_cm-1": {"0 to 50": 28, "50 to 100": 22, "100 to 150": 19, "150 to 200": 9, "200 to 250": 6, "250 to 300": 6, "300 to 350": 4, "350 to 400": 2, "over 400": 3}, "percent_of_heat_by_branch": {"1": 21, "2": 40, "3": 10, "4": 5, "5": 4, "6": 1, "7 to 48": 20}, "modes_that_carry_the_most_heat": [{"branch": 2, "at": "q = (1/9, 0, 0)", "equivalent_wavevectors": 4, "frequency_cm-1": 49, "speed_km_per_s": 5.4, "lifetime_ps": 170, "percent_of_heat": 9.8}, {"branch": 2, "at": "q = (1/9, 0, 1/5)", "equivalent_wavevectors": 8, "frequency_cm-1": 65, "speed_km_per_s": 5.4, "lifetime_ps": 92, "percent_of_heat": 8.6}, {"branch": 1, "at": "q = (1/9, 0, 0)", "equivalent_wavevectors": 4, "frequency_cm-1": 48, "speed_km_per_s": 5.5, "lifetime_ps": 140, "percent_of_heat": 8.2}, {"branch": 2, "at": "q = (0, 0, 1/5)", "equivalent_wavevectors": 2, "frequency_cm-1": 43, "speed_km_per_s": 5.4, "lifetime_ps": 210, "percent_of_heat": 5.2}, {"branch": 1, "at": "q = (0, 0, 1/5)", "equivalent_wavevectors": 2, "frequency_cm-1": 43, "speed_km_per_s": 5.4, "lifetime_ps": 210, "percent_of_heat": 5.2}, {"branch": 2, "at": "q = (1/9, 1/9, 0)", "equivalent_wavevectors": 4, "frequency_cm-1": 68, "speed_km_per_s": 5.5, "lifetime_ps": 68, "percent_of_heat": 3.3}, {"branch": 3, "at": "q = (1/9, 0, 1/5)", "equivalent_wavevectors": 8, "frequency_cm-1": 104, "speed_km_per_s": 8.5, "lifetime_ps": 9.8, "percent_of_heat": 2.2}, {"branch": 2, "at": "q = (1/9, 0, 2/5)", "equivalent_wavevectors": 8, "frequency_cm-1": 97, "speed_km_per_s": 4.9, "lifetime_ps": 37, "percent_of_heat": 2.2}], "heat_capacity_weighted_anharmonic_linewidth_percent_of_frequency": 1.0, "cubic_forces_at_classical_thermal_displacements_percent_of_harmonic": 13, "four_phonon_percent_of_heat_carrying_phonons_scattering": 8, "tunnelling_percent_of_conductivity": null}, "ground_state": {"method": "r²SCAN+U", "program": "dft", "energy_above_hull_meV_per_atom": 36, "magnetic_order": "antiferromagnetic", "kind_of_order_is_decided_in_this_method": false}, "notes_on_the_results": {"notes": ["The forces are those of the antiferromagnetic state that was calculated, at 0 K. Its spins then have less symmetry than the crystal, so the fit averages the force constants over their domains, and misses the harmonic forces by 4.1%. Heat that the spins carry is left out, and so is their scattering of phonons. That scattering would lower the lattice's part, above all where the spins are disordered. In our test at 300 K, MnF₂, MnO and MnTe, and NiO and Fe₂O₃ with a U, came out at 0.7 to 1.4 times their measured conductivities, but Cr₂O₃ at 3.4 times.", "The conductivity would be 11% higher without four-phonon scattering, and unchanged in the relaxation-time approximation.", "Our own correction for the longest sound waves, which phono3py's mesh samples poorly, gives 18% of the conductivity.", "The grains' walls are taken to scatter every phonon. The conductivity in grains includes 0.68 W/(m K) of tunnelling, which was calculated again with the walls' scattering added to the modes' widths. The values by axis within one grain include tunnelling.", "By the fitted force constants, the lowest optical mode at Γ is 171 cm⁻¹, moving the atoms mostly perpendicular to c, with 47% of its kinetic energy on Mn, 25% on Mg (11% on Mg2) and 20% on O; and the lowest mode of the waves that double the cell, at Z, is 102 cm⁻¹, moving the atoms mostly perpendicular to c, with 33% of its kinetic energy on Mn, 25% on V, 25% on O (16% on O1) and 17% on Mg (17% on Mg3). A mode can be low because its atoms are heavy, so these shares needn't show which atom is held most loosely.", "A separate calculation of its harmonic spectrum, by frozen waves, found no imaginary mode at its own wavevectors.", "The remaining notes are on the crystal's structure and ground state.", "The lowest calculated mixture of competing phases rests on the fitted energy of Mn, with which that metal's compounds are usually off by 0.1 eV for each of its atoms, and seldom by over 0.3. Alloys and other metal-rich compounds of Mn are left out in r²SCAN+U, and one of them might lower the mixture.", "The magnetic order is undecided, since the lowest states are too close to rank with confidence.", "In rougher runs, whose k-points may differ, another magnetic order lies only 1.1 meV per Mn or V atom above the one that is given, and has a gap in r²SCAN+U that is about 0.4 eV narrower.", "In its magnetic order, a distortion strains the crystal by up to 0.4%, which is averaged out in the structure that is given."]}, "run_times": {"this_property": ["Drawing of randomly displaced supercells: 2 s on 4 vCPUs (AMD EPYC).", "r²SCAN+U single point, 38 runs (spin-polarised): from 14 s (96 atoms, 4 k-points) to 3.0 min (160 atoms, 6 k-points) on 16 vCPUs, summing to 37 min.", "PBEsol+U single point (32 atoms, 36 k-points, spin-polarised): 17 s on 4 vCPUs (Intel Xeon).", "PBEsol+U single point (32 atoms, 108 k-points, spin-polarised): 10 s on 16 vCPUs (Intel Xeon).", "PBEsol+U relaxation (32 atoms, 36 k-points, spin-polarised, 5 steps): 8 s on 16 vCPUs (AMD EPYC).", "PBEsol+U single point with band energies, 2 runs (32 atoms, 108 k-points, spin-polarised): 20 s (bands at 72 k-points) and 25 s (bands at 18 k-points) on 16 vCPUs.", "PBEsol+U DFPT permittivity and Born charges with their ground state (32 atoms, 72 k-points, further k-points of its own for the field's response, spin-polarised): 44 s on 16 vCPUs (AMD EPYC).", "phono3py and FourPhonon, phonon Boltzmann transport with three-phonon scattering and randomly sampled four-phonon processes, after a fit of force constants to given forces (16 atoms, 405 three-phonon q-points): 2.3 min on 16 vCPUs (AMD EPYC).", "Together these used 11 vCPU-hours."]}}